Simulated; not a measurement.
{"formula": "Li2NiAlO4", "space_group": "P2/m", "property": "band gap", "method": {"name": "HSE06, without phonons or spin–orbit coupling", "program": "dft", "known_error": "In our tests on 44 magnetic insulators of 3d metals, HSE06 missed the measured gap, mostly an edge of absorption, by 0.7 eV on average, and was usually too wide."}, "notes": ["Those differ slightly, which adds to the error of any difference between the runs, and can by itself fail a check.", "Whether the gap is direct is judged in the zone of the magnetic cell, which is twice as large as the crystal's primitive cell and folds its bands.", "The remaining notes are on the crystal's structure and ground state.", "r²SCAN+U can choose the wrong magnetic order, or give one to a crystal that really has none."], "values": {"band_gap_eV": 2.4, "gap_type": "indirect", "least_direct_gap_eV": 2.45, "sizes_of_the_largest_moments_within_atomic_spheres_μB": {"Ni": 1.68}}, "structure": {"cell": {"a": 4.882, "b": 5.677, "c": 5.006, "beta": 109.17}, "sites": [["Li", "1d", 0.5, 0, 0], ["Li", "1e", 0.5, 0.5, 0], ["Li", "2i", 0, 0.2556, 0], ["Ni", "1c", 0, 0, 0.5], ["Ni", "1f", 0, 0.5, 0.5], ["Al", "2l", 0.5, 0.2531, 0.5], ["O", "2m", 0.2556, 0, 0.2877], ["O", "2n", 0.2826, 0.5, 0.2708], ["O", "4o", 0.2491, 0.2319, 0.7193]], "relaxed_in": "r²SCAN+U (U = 2.4 eV on Ni)", "starting_structure": "a calculated one from the Alexandria database"}, "ground_state": {"method": "r²SCAN+U", "program": "dft", "energy_above_hull_meV_per_atom": 0, "band_gap_eV": 1.32, "magnetic_order": "antiferromagnetic"}, "notes_on_the_results": {"notes": ["The remaining notes are on the crystal's structure and ground state.", "The starting structure has space group P2/m with 8 atoms in the primitive cell.", "The search for the ground state also went on from the structure and moments of another calculation of this crystal, which had ended lower than its usual starts, and whose times aren't counted here. That calculation began from its own structure, in space group P2/m, which may have been a measured one."]}, "run_times": {"this_property": ["HSE06 single point with band energies (32 atoms, 36 k-points, bands at 6 k-points, spin-polarised): 98 s on 16 vCPUs (Intel Xeon).", "PBEsol+U single point (32 atoms, 12 k-points, spin-polarised): 13 s on 4 vCPUs (Intel Xeon).", "PBEsol+U single point (32 atoms, 12 k-points, spin-polarised): 6 s on 16 vCPUs (Intel Xeon).", "HSE06 single point with band energies, 2 runs (32 atoms, 36 k-points, bands at 6 k-points, spin-polarised): 4.1 to 8.9 min each on 16 vCPUs (Intel Xeon).", "PBEsol+U search for the lowest filling of the orbitals (32 atoms, 12 k-points, spin-polarised, light settings): 73 s on 4 vCPUs (Intel Xeon).", "Together these used 4.0 vCPU-hours."]}}